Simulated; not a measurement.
{"formula": "Na2S", "space_group": "Fm-3m", "property": "relaxed structure and ground state", "method": {"name": "BEEF-vdW", "program": "VASP 6.6.1", "in_general": "The crystal is relaxed with density functional theory in VASP, a plane-wave PAW code, using BEEF-vdW, a nonlocal van der Waals functional that was trained on molecules, solids and surfaces, with spin. DFT starts from a learned potential's guess (PET-MAD or PET-OMat) where that lies near the starting structure, and from the starting structure too where the guess goes far. A few collinear magnetic orders are tried wherever a moment survives, and the relaxation keeps the starting symmetry unless such an order lowers it. All this is at 0 K, for perfectly ordered crystals, without zero-point energy, spin–orbit coupling or a Hubbard U. VASP gives the energies, forces and stresses, and our own optimiser moves the atoms and the cell, with the stress corrected for the finite cutoff."}, "values": {"volume_Å3_per_atom": 23.71, "density_g_per_cm3": 1.82, "formation_energy_eV_per_atom": -1.14, "band_gap_eV": 2.55, "least_direct_gap_eV": 2.55, "magnetic_order": "none"}, "structure": {"cell": {"a": 6.577}, "sites": [["Na", "8c", 0.25, 0.25, 0.25], ["S", "4a", 0, 0, 0]], "relaxed_in": "BEEF-vdW", "starting_structure": "a measured one from the Crystallography Open Database", "before_relaxation": {"space_group": "Fm-3m", "cell": {"a": 6.547}, "sites": [["Na", "8c", 0.25, 0.25, 0.25], ["S", "4a", 0, 0, 0]]}}, "measured": ["Measured at an unlisted temperature: a = 6.547 Å (Bonneau et al., Inorganic Chemistry 31, 2127, 1992; COD 4344366). The relaxed volume is 1.4% larger."], "notes_on_the_results": {"notes": ["Relaxed Na₂S: space group Fm-3m, 3 atoms in the primitive cell, 23.71 Å³ per atom, 1.82 g/cm³", "Neighbours: Na has 4 S at 2.85 Å [NaS₄ tetrahedron]. S has 8 Na at 2.85 Å [SNa₈ cube]. The shortest Na–Na distance is 3.29 Å.", "Formation energy: −1.140 eV per atom, from bcc Na (space group Im-3m) and orthorhombic S₈ (space group Fddd).", "Magnetism: no moments survive from a start with parallel spins.", "Band gap (BEEF-vdW): 2.55 eV, direct, at Γ."]}, "run_times": {"this_calculation": ["VASP, BEEF-vdW single point, 2 runs (3 atoms): 11 s (7×7×7 k-mesh) and 13 s (4×4×4 k-mesh, spin-polarised, light settings) on 16 vCPUs (AMD EPYC).", "The learned potential PET-OMat, finite-difference Hessian to precondition DFT's relaxation (3 atoms): 12 s on 4 vCPUs (AMD EPYC).", "VASP, BEEF-vdW relaxation (3 atoms, 4×4×4 k-mesh, 3 steps): 24 s on 16 vCPUs (AMD EPYC).", "VASP, BEEF-vdW single point with band energies (3 atoms, 5×5×5 k-mesh, bands at 56 k-points): 20 s on 16 vCPUs (Intel Xeon).", "Together these used 19 vCPU-minutes."]}}